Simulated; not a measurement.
{"formula": "Ni3CuGe", "space_group": "Cmcm", "property": "relaxed structure and formation energy", "method": {"name": "r²SCAN", "program": "dft", "known_error": "On alloys and other crystals with few anions or none in our tests, it missed measured formation enthalpies by 0.05 eV per atom and volumes by 1.5% on average. Its competing phases and elements may have used any of our builds. Put on one zero, their energies agreed within 0.13 meV per atom in nine of ten, but about one magnetic run in fifty ended in another state."}, "notes": ["A learned potential took the relaxation's first steps, and DFT finished it. No distortion of lower symmetry was looked for, except any that an order of spins or orbitals brings, so the crystal may be unstable against one.", "The hull is built from a list of measured and predicted phases of these elements, in the same method. Most of those were relaxed by a learned potential and then loosely by DFT, which in a few left the potential's cell as it was.", "In our tests the cohesive energies of 22 transition metals missed by 0.4 eV per atom on average, and a compound carries its elements' errors in proportion.", "The states at the Fermi level are averaged over about 0.1 eV.", "A label such as Ni1 counts that element's sites, in the structure's order.", "The formation energy is relative to ferromagnetic fcc Ni, fcc Cu and diamond Ge.", "Our list of phases has no other structure of this formula, so none was compared."], "structure": {"cell": {"a": 3.662, "b": 16.573, "c": 3.674}, "sites": [["Ni", "4c", 0, 0.05, 0.25], ["Ni", "4c", 0, 0.2503, 0.25], ["Ni", "4c", 0, 0.4501, 0.25], ["Cu", "4c", 0, 0.648, 0.25], ["Ge", "4c", 0, 0.8509, 0.25]], "relaxed_in": "r²SCAN", "before_relaxation": {"source": "a calculated one from the Alexandria database", "space_group": "Cmcm", "cell": {"a": 3.711, "b": 16.809, "c": 3.708}, "sites": [["Ni", "4c", 0, 0.0501, 0.25], ["Ni", "4c", 0, 0.2501, 0.25], ["Ni", "4c", 0, 0.4502, 0.25], ["Cu", "4c", 0, 0.648, 0.25], ["Ge", "4c", 0, 0.851, 0.25]]}}, "values": {"formation_energy_eV_per_atom": -0.123, "energy_above_hull_meV_per_atom": 73, "cohesive_energy_eV_per_atom": 4.47, "band_gap_eV": 0.0, "states_at_fermi_level_per_eV_per_atom": 0.5, "unenhanced_sommerfeld_coefficient_mJ_per_K2_per_mol_of_atoms": 1.18, "density_g_per_cm3": 9.3, "volume_Å3_per_atom": 11.15, "magnetic_order": "none", "dimensions_of_bonding": 3, "is_polar": false, "nearest_neighbours_Å": {"Ni–Cu": 2.45, "Ni–Ge": 2.46}, "neighbours": {"Ni1": "2 Cu at 2.45 Å, 2 Ge at 2.46 Å and 8 Ni (4 at 2.47 and 4 at 2.59 Å) [cuboctahedron]", "Ni2": "4 Ge (2 at 2.48 and 2 at 2.49 Å), 4 Cu at 2.49 Å and 4 Ni at 2.59 Å [cuboctahedron]", "Ni3": "2 Cu at 2.45 Å, 2 Ge at 2.46 Å and 8 Ni (4 at 2.47 and 4 at 2.59 Å) [cuboctahedron]", "Cu": "8 Ni (4 at 2.45 and 4 at 2.49 Å) and 4 Ge at 2.59 Å [cuboctahedron]", "Ge": "8 Ni (4 at 2.46, 2 at 2.48 and 2 at 2.49 Å) and 4 Cu at 2.59 Å [cuboctahedron]"}, "shortest_distances_of_other_pairs_Å": {"Cu–Cu": 3.66, "Ge–Ge": 3.66}, "lowest_mixture_of_other_formulas": [{"formula": "Ni3Ge", "space_group": "Pm-3m", "share_of_atoms": 0.8, "formation_energy_eV_per_atom": -0.244, "structure_is_from": "the Materials Project"}, {"formula": "Cu", "share_of_atoms": 0.2}], "energy_above_that_mixture_meV_per_atom": 73}, "notes_on_the_results": {"notes": ["No lower state came from starting with parallel or opposed spins."]}, "run_times": {"relaxation_and_ground_state": ["The learned potential PET-OMat, first guess at the structure, which DFT may not use (10 atoms): 9 s on 4 vCPUs (AMD EPYC).", "r²SCAN single point, 10 runs (10 atoms): from 16 s (384 k-points, light settings) to 52 s (320 k-points, spin-polarised, light settings) on 4 vCPUs (Intel Xeon), summing to 5.3 min.", "r²SCAN single point, 2 runs (20 atoms, spin-polarised, light settings): 31 s (160 k-points) and 46 s (192 k-points) on 16 vCPUs (Intel Xeon).", "r²SCAN relaxation, 2 runs (10 atoms): 13 s (360 k-points, 6 steps) and 19 s (800 k-points, 4 steps) on 16 vCPUs (Intel Xeon).", "r²SCAN single point with band energies (10 atoms, 432 k-points, bands at 346 k-points): 31 s on 16 vCPUs (Intel Xeon).", "Together these used 59 vCPU-minutes."]}}